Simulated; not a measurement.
{"formula": "K4GeBr6", "space_group": "P4/mnc", "property": "orbital make-up of the electronic states", "method": {"name": "r²SCAN+rVV10, with Löwdin's projections of the states", "program": "our DFT code", "known_error": "In our tests on 61 crystals, our DFT code and VASP agreed within 0.05 eV on a centre and 1 point on a share nine times in ten, but another choice of orbitals often changes a share by 10 to 60% of itself, and typically moves a centre by 0.1 eV, or by 0.3 for an early metal's d and 0.7 for a metal's p."}, "notes": ["Our DFT code projects the states on free atoms' orbitals, made orthogonal by Löwdin's method, and our own script averages over energy, so counts and shares are approximate.", "A shell's centre is the mean energy of the middle 80% of its filled states, over all its element's atoms, and its marks are the means around their 10% and 90% points. Its count includes its share of the bonds, so a formally empty shell has one too.", "Energies are from the valence-band top, and states are counted down to −17 eV. A shell may have gaps between its marks, so its centre is a mean and needn't be a level. Weight in a distant band can pull a mark far out, and the centre too.", "The shares of the highest filled and the lowest empty state are means over any states that are degenerate with them. Those within 0.3 eV can differ, since a flatter band nearby can outweigh that state.", "The rest of the states lies in shells that aren't named, such as most elements' outer s, or in no orbital, as between the atoms. Most metals' empty p shells aren't projected on, so their neighbours' counts and shares take in part of that weight.", "These states are calculated without spin–orbit coupling, which would split Br 4p.", "The remaining notes are on the crystal's structure and ground state.", "The gap of a halide in r²SCAN+rVV10 is typically 25 to 35% too narrow, by our tests."], "structure": {"cell": {"a": 8.699, "c": 9.18}, "sites": [["K", "8g", 0.1614, 0.6614, 0.25], ["Ge", "2a", 0, 0, 0], ["Br", "4e", 0, 0, 0.3002], ["Br", "8h", 0.1115, 0.3111, 0]], "relaxed_in": "r²SCAN+rVV10", "starting_structure": "a calculated one from the Alexandria database"}, "values": {"filled_shells": {"K 3p": {"electrons_per_atom": 6.0, "centre_eV": -13.06, "lower_mark_eV": -13.2, "upper_mark_eV": -12.9}, "Ge 4s": {"electrons_per_atom": 1.9, "centre_eV": -6.22, "lower_mark_eV": -8.3, "upper_mark_eV": -0.2}, "Ge 4p": {"electrons_per_atom": 1.7, "centre_eV": null, "lower_mark_eV": null, "upper_mark_eV": -2.6}, "Br 4p": {"electrons_per_atom": 5.6, "centre_eV": -2.1, "lower_mark_eV": -3.3, "upper_mark_eV": -1.3}}, "shares_within_0.3_eV_of_the_valence_band_top_percent": {"Br 4p": 76, "Ge 4s": 22, "Ge 4p": 1, "the rest": 2}, "shares_within_0.3_eV_of_the_conduction_band_bottom_percent": {"Ge 4p": 65, "Br 4p": 21, "the rest": 15}, "shares_of_the_highest_filled_state_percent": {"Br 4p": 77, "Ge 4s": 22, "the rest": 1}, "shares_of_the_lowest_empty_state_percent": {"Ge 4p": 66, "Br 4p": 19, "the rest": 15}}, "ground_state": {"method": "r²SCAN+rVV10", "program": "our DFT code", "energy_above_hull_meV_per_atom": 24, "magnetic_order": "none"}, "notes_on_the_results": {"notes": ["Part of Ge 4p lies far down, among the s bands, which pull its lower mark down to −13.2 eV, and can pull its centre too, which comes out at −4.13 eV, so neither is given as a value.", "The highest energy at which K 3p holds most of the states is −12.84 eV, and the next band begins 5.25 eV above that."]}, "run_times": {"this_property": ["Our DFT code, r²SCAN+rVV10 single point with density of states (22 atoms, 3×3×3 k-mesh, 294-point k-mesh for the density of states): 40 s on 16 vCPUs (Intel Xeon)."]}}